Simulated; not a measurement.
{"formula": "Ti5CoSn3", "space_group": "P6_3/mcm", "property": "a calculation that gave no result", "of": {"calculation": "the spins' linear response", "settings": {"transition": "Curie", "functional": "r2SCAN"}}, "method": {"name": "the spins' linear response, for the crystal as relaxed in r²SCAN", "program": "dft"}, "notes": ["The remaining notes are on the crystal's structure and ground state.", "r²SCAN puts the magnetic metals Cr, Fe and Co too low in energy beside many of their compounds, so one that has been made can seem unstable, most of all where that element is among its competing phases.", "r²SCAN can give a metal moments that are too large, or that the real one lacks, and can choose the wrong order."], "structure": {"cell": {"a": 8.186, "c": 5.485}, "sites": [["Ti", "4d", "1/3", "2/3", 0], ["Ti", "6g", 0.2552, 0, 0.25], ["Co", "2b", 0, 0, 0], ["Sn", "6g", 0.6095, 0, 0.25]], "relaxed_in": "r²SCAN", "starting_structure": "a calculated one from the Materials Project"}, "ground_state": {"method": "r²SCAN", "program": "dft", "energy_above_hull_meV_per_atom": 10, "magnetic_order": "ferrimagnetic"}, "notes_on_the_results": {"notes": ["The calculation in r²SCAN gave no ordering temperature. The response couldn't be completed, as happens where a moment dies on the finer mesh or the state is unstable, so there are no values."]}, "run_times": {"this_calculation": ["r²SCAN single point (18 atoms, 80 k-points, spin-polarised, light settings): 24 s on 4 vCPUs (Intel Xeon).", "r²SCAN single point with exchange couplings, stopped by an error (18 atoms, 324 k-points, spin-polarised): 14 min on 16 vCPUs (AMD EPYC).", "Together these used 3.8 vCPU-hours."]}}